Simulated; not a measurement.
{"formula": "Co3FeS8", "space_group": "R-3", "property": "electric field gradients and quadrupole couplings", "method": {"name": "r²SCAN", "program": "dft", "known_error": "In our tests on 74 crystals, none a known magnet or with a U, 83 quadrupole couplings lay typically 10% from the measured ones, but small ones can be far off, and in four salts with nearly degenerate d orbitals Fe's Mössbauer splittings were mostly 1.6 to 3 times too large."}, "notes": ["The gradients are for atoms at rest. Vzz is the tensor's principal value of largest size. A coupling is the size of eQVzz/h, for the isotope's tabulated quadrupole moment Q (Stone, IAEA, INDC(NDS)-0833, 2021). A site's number counts its element's sites in the structure's order.", "The gradients are those of the magnetic state, whose order, uneven filling of the orbitals or slight distortion can give a site a gradient or an asymmetry that the structure's symmetry forbids. Where it makes a site's atoms differ, the largest is given. An NQR line leaves out the hyperfine field of that order, which would split it.", "The remaining notes are on the crystal's structure and ground state.", "Without a U, r²SCAN can turn an insulating sulfide or selenide with moments into a metal, as r²SCAN did GaV₄S₈ in our tests, though most such metals had no gap in HSE06 either.", "r²SCAN can give a metal moments that are too large, or that the real one lacks, and can choose the wrong order."], "caution": "Some of these results are doubtful; see the notes after them.", "values": {"sites": {"Co": {"Vzz_1e21_V_per_m2": -2.14, "asymmetry": 0.15, "Vzz_axis": "at 53° to its shortest bond (to S)", "isotope": "59Co", "quadrupole_coupling_size_MHz": 21.7, "highest_NQR_line_MHz": 4.64}, "Fe": {"Vzz_1e21_V_per_m2": -1.84, "asymmetry": 0.0}, "S1": {"Vzz_1e21_V_per_m2": 17.1, "asymmetry": 0.0, "isotope": "33S", "quadrupole_coupling_size_MHz": 28.7, "highest_NQR_line_MHz": 14.4}, "S2": {"Vzz_1e21_V_per_m2": 17.0, "asymmetry": 0.08, "isotope": "33S", "quadrupole_coupling_size_MHz": 28.6, "highest_NQR_line_MHz": 14.3}}}, "structure": {"cell": {"a": 7.771, "c": 9.527}, "sites": [["Co", "9d", 0.5, 0, 0.5], ["Fe", "3b", 0, 0, 0.5], ["S", "6c", 0, 0, 0.1094], ["S", "18f", 0.0185, 0.2554, 0.3719]], "relaxed_in": "r²SCAN", "starting_structure": "a calculated one from the Materials Project"}, "ground_state": {"method": "r²SCAN", "program": "dft", "energy_above_hull_meV_per_atom": 12, "magnetic_order": "ferromagnetic"}, "notes_on_the_results": {"notes": ["By Löwdin's projections, Co's d orbitals hold 7.82 electrons, and dxy + dx²−y² − (dxz + dyz)/2 − dz² is −0.10, with z along the axis of Vzz. These counts move charge from anions to cations, so they compare only between sites with like neighbours, and to about 0.03 electron. A positive imbalance makes Vzz more positive, but uneven p orbitals, which aren't counted, often outweigh it.", "At Fe, S1 and S2, a coarser mesh of k-points may change the gradient by up to a quarter, or by 0.04 × 10²¹ V/m² where it is small."]}, "run_times": {"this_property": ["r²SCAN single point with electric field gradients, 2 runs (12 atoms, spin-polarised): 39 s (648 k-points) and 57 s (1,024 k-points) on 16 vCPUs (AMD EPYC).", "r²SCAN single point (12 atoms, 648 k-points, spin-polarised): 46 s on 16 vCPUs (AMD EPYC).", "Together these used 38 vCPU-minutes."]}}